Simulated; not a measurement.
{"formula": "C15H15FN4O4", "space_group": "P-1", "property": "refractive index and optical absorption", "method": {"name": "r²SCAN+rVV10 by independent particles, moved to HSE06's gap, without excitons, local fields, phonons or spin–orbit coupling", "program": "dft", "known_error": "In our tests on three crystals of molecules or rare-gas atoms the refractive index was 6 to 9% too high, partly because their relaxed cells are denser than the measured ones."}, "notes": ["Local fields, which are strong in a molecule or a molecular ion, would lower the index most along its bonds, and can halve the birefringence, though they hardly changed a carbonate's.", "The onsets rest on HSE06's gap, which is too narrow in such crystals, and leave out excitons, which lower a real edge and so take back much of that error, or reverse it. In our two tests, that gap lay 0.3 and 0.4 eV above the measured edge of absorption.", "Coordinates of k are in the reciprocal axes of the conventional cell.", "The remaining notes are on the crystal's structure and ground state.", "In a crystal of molecules, the gap in r²SCAN+rVV10 was typically 35 to 45% narrower than by G₀W₀ in our tests."], "values": {"refractive_index_at_long_wavelengths": 1.74, "electronic_permittivity": 3.01, "refractive_index_at_589_nm": 1.78, "refractive_index_at_589_nm_by_polarisation": {"at 11° from b": 1.49, "at 26° from c": 1.88, "at 55° from a": 1.93}, "birefringence_at_long_wavelengths": 0.393, "birefringence_at_589_nm": 0.447, "abbe_number": 23, "onset_of_direct_absorption_at_1_per_μm_eV": 4.11, "onset_above_band_gap_eV": 0.04, "onset_of_direct_absorption_at_10_per_μm_eV": 4.57, "direct_absorption_at_589_nm_per_μm": 0, "efficiency_of_an_ideal_solar_cell_0.5_μm_thick_by_direct_absorption_percent": 0.0}, "structure": {"cell": {"a": 8.561, "b": 9.576, "c": 10.354, "alpha": 105.56, "beta": 108.34, "gamma": 106.46}, "sites": [["C", "2i", 0.0011, 0.2755, 0.353], ["C", "2i", 0.0337, 0.1099, 0.8074], ["C", "2i", 0.0814, 0.406, 0.6233], ["C", "2i", 0.0903, 0.1674, 0.9605], ["C", "2i", 0.104, 0.6779, 0.4178], ["C", "2i", 0.1318, 0.5938, 0.1759], ["C", "2i", 0.1578, 0.9904, 0.2953], ["C", "2i", 0.1558, 0.1503, 0.7468], ["C", "2i", 0.2266, 0.7751, 0.5615], ["C", "2i", 0.2691, 0.2659, 0.0536], ["C", "2i", 0.3101, 0.8835, 0.8294], ["C", "2i", 0.31, 0.4359, 0.5245], ["C", "2i", 0.3308, 0.2516, 0.8433], ["C", "2i", 0.3723, 0.7804, 0.4285], ["C", "2i", 0.3922, 0.3109, 0.9956], ["H", "2i", -0.0179, 0.383, 0.8815], ["H", "2i", 0.0047, 0.8636, -0.0069], ["H", "2i", 0.1152, 0.106, 0.6282], ["H", "2i", 0.2379, 0.6316, 0.1408], ["H", "2i", 0.0884, 0.4679, 0.1539], ["H", "2i", 0.2528, 0.9435, 0.8941], ["H", "2i", 0.311, 0.3084, 0.1722], ["H", "2i", 0.3249, 0.5071, 0.4595], ["H", "2i", 0.3891, 0.5084, 0.6418], ["H", "2i", 0.4278, 0.9695, 0.8331], ["H", "2i", 0.3965, 0.0626, 0.3053], ["H", "2i", 0.3516, 0.3399, 0.4901], ["H", "2i", 0.3468, 0.7996, 0.8726], ["H", "2i", 0.4806, 0.8086, 0.395], ["H", "2i", 0.4683, 0.6101, 0.9339], ["O", "2i", 0.052, 0.2622, 0.2543], ["O", "2i", 0.1959, 0.5004, 0.7471], ["O", "2i", 0.2091, 0.0554, 0.429], ["O", "2i", 0.2673, -0.0016, 0.2286], ["N", "2i", 0.1227, 0.3683, 0.5004], ["N", "2i", 0.1772, 0.7989, 0.6759], ["N", "2i", 0.2016, 0.6832, 0.3342], ["N", "2i", 0.3935, 0.8379, 0.5685], ["F", "2i", 0.4495, 0.2968, 0.786]], "relaxed_in": "r²SCAN+rVV10", "starting_structure": "a measured one from the Crystallography Open Database"}, "ground_state": {"method": "r²SCAN+rVV10", "program": "dft", "energy_above_hull_meV_per_atom": 214, "magnetic_order": "none"}, "notes_on_the_results": {"notes": ["Every transition is moved up by 0.81 eV, which makes the least direct gap 4.11 eV, as in HSE06. The band gap in HSE06 is 4.07 eV, and without phonons nothing is absorbed between the two.", "The transition across r²SCAN+rVV10's least direct gap, at the zone-boundary point k = (−0.5, 0.5, 0.5), is weak: its Kane energy 2|p|²/m is 0.27 eV, as a mean over polarisations. The first transition at that point whose mean Kane energy is 1 eV or more lies 0.62 eV higher.", "Some polarisation reaches 1 per μm at 4.11 eV, and at 5.28 eV all of them do, a spread of 1.17 eV. The first polarisation lies at 59° from c and the last at 15° from b, 85° apart.", "Up to 11 eV, the mean ε₂, smoothed by 0.1 eV, has 7 peaks, of which the lowest in energy and the most prominent are 3.0 at 4.7 eV, 2.2 at 5.4 eV, 4.4 at 6.0 eV and 1.6 at 7.9 eV.", "The remaining notes are on the crystal's structure and ground state.", "Its volume ends 8% smaller than in the measured structure from which it began. The calculation leaves out thermal and zero-point expansion."]}, "run_times": {"this_property": ["HSE06 single point with band energies (78 atoms, 12 k-points, bands at 6 k-points): 53 s on 32 vCPUs (Intel Xeon).", "r²SCAN+rVV10 single point with independent-particle optics (78 atoms, 36 k-points, 305 bands, k·p interpolation between the k-points): 2.3 min on 16 vCPUs (Intel Xeon).", "r²SCAN+rVV10 single point with independent-particle optics (78 atoms, 36 k-points, 1 k-point for the optics, 107 empty bands): 75 s on 16 vCPUs (Intel Xeon).", "Together these used 86 vCPU-minutes."]}}